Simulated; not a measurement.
{"material": "Lu4C7", "space_group": "P2_1/c (14)", "method": "Plane-wave PAW DFT in our DFT code, on a perfect, fully ordered crystal, which may really be disordered, or stable only at another pressure or temperature. The main method, r²SCAN, relaxed it at 0 K within its space group, and searched its primitive cell for a lower electronic or magnetic state. Its Fermi surface is in r²SCAN, PBEsol, LAK (the meta-GGA of Lebeda, Aschebrock and Kümmel), HSE06 and r²SCAN with spin–orbit coupling, all from that structure and any moments, with no further search. Spin–orbit coupling is left out unless it's named. The interpolated bands were cut into sheets at a row of energies, for a thermal mean at 295 K, and Chambers's formula was summed over the electrons' semiclassical orbits on them, without magnetic breakdown. Except in any section on phonons, the scattering isn't calculated. Every state is assumed to have either the same mean free path λ or the same relaxation time, whose size then cancels from the weak-field Hall coefficient.", "definitions": "The Hall tensor R is that of E = (R B) × J, and is negative for electrons. Its mean is a third of its trace. The Hall density is 1/|eR|, from that mean, and counts the carriers only for a single round pocket. ρλ is the resistivity times an equal path, and its mean is that of the mean conductivity. The Hall mobility is the size of the mean R over the mean resistivity, so in an anisotropic metal it mixes directions. It's left out where the anisotropy is extreme, or puts it above the mobility for every choice of axes. The ballistic conductance is per area of the named plane. x lies along a, y in the plane of a and b, and z at right angles to both.", "tests": "Our tests, as shares of a Hall tensor's largest component (or of 0.5e-10 m³/C, if that is more), for assumed scattering: in the main method, finer meshes and sheets moved about 4,000 metals' tensors at 0 K by a median 0.3%, about one in 100 by over 10%, and the worst by 56%. Our own sum over the triangles stands in for the orbits where the usual sheets failed, where ρλ differs over tenfold between directions, or where the tensors at 0 and 295 K lie very far apart. In PBEsol, VASP with BoltzTraP2 repeated 131 cells of up to 8 atoms within a median 2.5% for equal paths and 5% for equal times, though a tenth were over about 20% off, and the worst 73%. The finer settings moved the mean transverse magnetoresistance at 100 T nm by a median 0.3% of itself and up to 20%, where it's over 0.001%. HSE06's k-mesh is twice as coarse as the others', and neither it nor the phonons' meshes were tested.", "lab_check": "Our Hall coefficients missed their lab check, which was fixed beforehand for equal paths. In 15 nonmagnetic compounds at room temperature, two of them silicides and none an aluminide, the main method's differed from the measured ones by a median 59%, with one sign wrong, and 5 of 14 elements' signs were wrong too. For equal times the compounds' differed by 57%, with no sign wrong. With the phonons' own scattering they differed by 39%, with no sign wrong, in the 14 that gave a value. Most of the measurements are of films or were read off figures, and three doubtful ones were left out. Other studies of three of our worst misses, which we looked for only afterwards, differ from those used by up to tenfold and lie nearer to ours, so these figures may overstate our errors up to twofold.", "doubts": ["Some of these results are doubtful; see the notes after them."], "with_the_phonons'_scattering": "Its phonons weren't calculated, so its stability is unchecked too.", "Hall_coefficient_at_295_K_for_assumed_scattering_1e-10_m3_C": {"r²SCAN": {"equal_mean_free_paths": {"xx": -18.8, "xz": -60.2, "yy": 204.0, "zx": 11.4, "zz": -134.0, "mean": 16.9}, "equal_relaxation_times": {"xx": -70.2, "xz": -61.6, "yy": 129.0, "zx": 25.7, "zz": -195.0, "mean": -45.3}}, "PBEsol": {"equal_mean_free_paths": {"xx": -10.2, "xz": -26.5, "yy": 84.7, "zx": 0.569, "zz": -54.5, "mean": 6.69}, "equal_relaxation_times": {"xx": -35.7, "xz": -26.8, "yy": 48.0, "zx": 2.21, "zz": -79.0, "mean": -22.2}}, "LAK": {"equal_mean_free_paths": {"xx": -52.8, "xz": -167.0, "yy": 499.0, "zx": 32.9, "zz": -379.0, "mean": 22.5}, "equal_relaxation_times": {"xx": -179.0, "xz": -168.0, "yy": 306.0, "zx": 77.8, "zz": -531.0, "mean": -135.0}}, "r²SCAN with spin–orbit coupling": {"equal_mean_free_paths": {"xx": -18.7, "xz": -56.2, "yy": 196.0, "zx": 11.3, "zz": -127.0, "mean": 16.8}, "equal_relaxation_times": {"xx": -70.0, "xz": -57.4, "yy": 123.0, "zx": 24.6, "zz": -187.0, "mean": -44.6}}}, "no_result": {"HSE06": "It has a gap, or at least no Fermi surface that could be resolved at 0 K."}, "its_mean_for_equal_paths": {"sign": "All 4 methods with a value have it positive, though they share that assumption.", "range_across_methods_1e-10_m3_C": 15.8, "as_percent_of_their_mean_size": 100.0, "equal_times_give_the_opposite_sign_in": ["r²SCAN", "PBEsol", "LAK", "r²SCAN with spin–orbit coupling"]}, "by_band_in_r²SCAN_for_equal_paths": {"about": "The bands near the Fermi level, upwards in energy, but for those with next to no part. Two that a screw axis sticks together on a face of the zone count as one.", "bands": [{"percent_of_the_conductivity": 46.3, "part_of_the_mean_Hall_coefficient_1e-10_m3_C": 260.0}, {"percent_of_the_conductivity": 53.7, "part_of_the_mean_Hall_coefficient_1e-10_m3_C": -243.0}]}, "magnetoresistance": {"about": "The rise of the resistivity in a field, in % and to no finer than 0.001, for equal paths. It depends only on the field times the path. A mean is over fields and currents along x, y and z. These values have no lab check.", "transverse_mean": {"r²SCAN": {"100 T nm": 2.1, "1000 T nm": 130.0}, "PBEsol": {"100 T nm": 1.2, "1000 T nm": 74.0}, "LAK": {"100 T nm": 3.6, "1000 T nm": 200.0}, "r²SCAN with spin–orbit coupling": {"100 T nm": 2.1, "1000 T nm": 120.0}}, "longitudinal_mean": {"r²SCAN": {"100 T nm": 0.33, "1000 T nm": 2.4}, "PBEsol": {"100 T nm": 0.25, "1000 T nm": 2.4}, "LAK": {"100 T nm": 0.46, "1000 T nm": 2.5}, "r²SCAN with spin–orbit coupling": {"100 T nm": 0.33, "1000 T nm": 2.3}}, "in_r²SCAN_at_100_T_nm": {"field along x": {"current along x": 0.48, "current along y": 3.3, "current along z": 2.4}, "field along y": {"current along x": 0.93, "current along y": 0.028, "current along z": 0.92}, "field along z": {"current along x": 2.3, "current along y": 2.8, "current along z": 0.49}}}, "Fermi_surface": {"r²SCAN": {"rho_lambda_1e-16_ohm_m2": {"xx": 991.0, "xz": -596.0, "yy": 177.0, "zx": -596.0, "zz": 797.0, "mean": 307.0}, "mean_speed_1e5_m_s": 4.25, "ballistic_conductance_1e15_S_m2": {"(001)": 0.0194, "(100)": 0.0209, "(010)": 0.0341, "(110)": 0.0223, "(101)": 0.0242, "(011)": 0.0233, "(111)": 0.0249}}, "PBEsol": {"rho_lambda_1e-16_ohm_m2": {"xx": 538.0, "xz": -327.0, "yy": 94.5, "zx": -327.0, "zz": 436.0, "mean": 165.0}, "mean_speed_1e5_m_s": 4.98, "ballistic_conductance_1e15_S_m2": {"(001)": 0.0355, "(100)": 0.0383, "(010)": 0.0636, "(110)": 0.0418, "(101)": 0.0442, "(011)": 0.0435, "(111)": 0.0464}}, "LAK": {"rho_lambda_1e-16_ohm_m2": {"xx": 1960.0, "xz": -1170.0, "yy": 364.0, "zx": -1170.0, "zz": 1580.0, "mean": 626.0}, "mean_speed_1e5_m_s": 3.39, "ballistic_conductance_1e15_S_m2": {"(001)": 0.00967, "(100)": 0.0104, "(010)": 0.0167, "(110)": 0.011, "(101)": 0.012, "(011)": 0.0114, "(111)": 0.0123}}, "r²SCAN with spin–orbit coupling": {"rho_lambda_1e-16_ohm_m2": {"xx": 962.0, "xz": -578.0, "yy": 172.0, "zx": -578.0, "zz": 775.0, "mean": 299.0}, "mean_speed_1e5_m_s": 4.29, "ballistic_conductance_1e15_S_m2": {"(001)": 0.0199, "(100)": 0.0215, "(010)": 0.0351, "(110)": 0.023, "(101)": 0.0248, "(011)": 0.0239, "(111)": 0.0256}}}, "at_0_K": {"Hall_coefficient_1e-10_m3_C": {"r²SCAN": {"equal_mean_free_paths": {"xx": -16.5, "xz": -61.3, "yy": 215.0, "zx": 13.7, "zz": -137.0, "mean": 20.5}, "equal_relaxation_times": {"xx": -69.5, "xz": -66.0, "yy": 141.0, "zx": 32.2, "zz": -208.0, "mean": -45.5}}, "PBEsol": {"equal_mean_free_paths": {"xx": -10.2, "xz": -26.9, "yy": 87.3, "zx": 0.91, "zz": -55.8, "mean": 7.12}, "equal_relaxation_times": {"xx": -35.0, "xz": -27.5, "yy": 52.0, "zx": 3.15, "zz": -80.6, "mean": -21.2}}, "LAK": {"equal_mean_free_paths": {"xx": -25.4, "xz": -196.0, "yy": 618.0, "zx": 47.2, "zz": -418.0, "mean": 58.4}, "equal_relaxation_times": {"xx": -206.0, "xz": -226.0, "yy": 369.0, "zx": 119.0, "zz": -694.0, "mean": -177.0}}, "HSE06": "It has a gap, or at least no Fermi surface that could be resolved at 0 K.", "r²SCAN with spin–orbit coupling": {"equal_mean_free_paths": {"xx": -16.6, "xz": -57.4, "yy": 209.0, "zx": 13.6, "zz": -130.0, "mean": 20.8}, "equal_relaxation_times": {"xx": -69.1, "xz": -61.4, "yy": 136.0, "zx": 30.7, "zz": -199.0, "mean": -44.0}}}, "largest_change_of_a_component_with_finer_meshes_and_sheets_in_r²SCAN": {"equal_mean_free_paths": {"1e-10_m3_C": 1.8, "percent_of_the_largest_component": 0.8}, "equal_relaxation_times": {"1e-10_m3_C": 0.87, "percent_of_the_largest_component": 0.4}}}, "copper_calculated_likewise": {"Hall_coefficient_at_295_K_1e-10_m3_C": {"with_the_phonons'_scattering": {"r²SCAN": -0.399, "PBEsol": -0.389, "RPBE": -0.477}, "equal_mean_free_paths": {"r²SCAN": -0.357, "PBEsol": -0.358, "LAK": -0.35, "HSE06": -0.375}, "equal_relaxation_times": {"r²SCAN": -0.452, "PBEsol": -0.453, "LAK": -0.444, "HSE06": -0.472}}, "transverse_magnetoresistance_at_100_T_nm_percent": {"r²SCAN": 0.027, "PBEsol": 0.027, "LAK": 0.027, "HSE06": 0.028}}, "structure_in_r²SCAN": {"conventional_cell": {"lengths_A": [3.5906, 13.4647, 6.2684], "angles_deg": [90.0, 105.33, 90.0]}, "primitive_vectors_A": [[3.5906, 0.0, 0.0], [0.0, 13.4647, 0.0], [-1.6571, 0.0, 6.0454]], "fractional_sites": [["Lu", 0.0587, 0.1597, 0.1602], ["Lu", 0.9413, 0.6597, 0.3398], ["Lu", 0.9413, 0.8403, 0.8398], ["Lu", 0.0587, 0.3403, 0.6602], ["Lu", 0.366, 0.0544, 0.7398], ["Lu", 0.634, 0.5544, 0.7602], ["Lu", 0.634, 0.9456, 0.2602], ["Lu", 0.366, 0.4456, 0.2398], ["C", 0.0, 0.0, 0.0], ["C", 0.0, 0.5, 0.5], ["C", 0.2674, 0.6038, 0.0499], ["C", 0.7326, 0.1038, 0.4501], ["C", 0.7326, 0.3962, 0.9501], ["C", 0.2674, 0.8962, 0.5499], ["C", 0.3769, 0.6977, 0.0447], ["C", 0.6231, 0.1977, 0.4553], ["C", 0.6231, 0.3023, 0.9553], ["C", 0.3769, 0.8023, 0.5447], ["C", 0.464, 0.2137, 0.9244], ["C", 0.536, 0.7137, 0.5756], ["C", 0.536, 0.7863, 0.0756], ["C", 0.464, 0.2863, 0.4244]]}, "notes_on_the_results": {"doubts": ["In r²SCAN, PBEsol, LAK and r²SCAN with spin–orbit coupling its Fermi surface is small, so a slight shift of its bands or slight doping could change these values greatly.", "It has a gap, or nearly one, in HSE06, so it may be no metal. A hybrid's coarse mesh can open a false gap.", "The mean Hall coefficient's sign depends on the scattering: r²SCAN's for equal paths is the opposite of that for equal times, and so may be wrong.", "In r²SCAN its bands' parts of the mean Hall coefficient for equal paths nearly cancel, so unequal scattering could change even its sign.", "In r²SCAN its ρλ differs 8.4-fold between directions, so a polycrystal's Hall coefficient can lie far from this mean."]}, "run_times": ["r²SCAN relaxation of the crystal, with a search for lower electronic states, in our DFT code (22 atoms): 468 s on 32 vCPUs (AMD EPYC).", "r²SCAN Fermi sheets at 295 K, with their orbits in a magnetic field, in our DFT code (22 atoms): 160 s on 16 vCPUs (Intel Xeon).", "r²SCAN Fermi sheets at 0 K, with their orbits in a magnetic field, in our DFT code, 2 runs (22 atoms): 145 to 166 s each on 16 vCPUs (AMD EPYC, Intel Xeon).", "PBEsol Fermi sheets at 295 K, with their orbits in a magnetic field, in our DFT code (22 atoms): 162 s on 16 vCPUs (Intel Xeon).", "PBEsol Fermi sheets at 0 K, with their orbits in a magnetic field, in our DFT code (22 atoms): 80 s on 16 vCPUs (Intel Xeon).", "LAK Fermi sheets at 295 K, with their orbits in a magnetic field, in our DFT code (22 atoms): 200 s on 16 vCPUs (Intel Xeon).", "LAK Fermi sheets at 0 K, with their orbits in a magnetic field, in our DFT code (22 atoms): 250 s on 16 vCPUs (Intel Xeon).", "HSE06 Fermi sheets at 295 K, with their orbits in a magnetic field, in our DFT code (22 atoms): 760 s on 16 vCPUs (Intel Xeon).", "HSE06 Fermi sheets at 0 K, with their orbits in a magnetic field, in our DFT code (22 atoms): 1,286 s on 16 vCPUs (Intel Xeon).", "r²SCAN with spin–orbit coupling Fermi sheets at 295 K, with their orbits in a magnetic field, in our DFT code (22 atoms): 416 s on 16 vCPUs (AMD EPYC).", "r²SCAN with spin–orbit coupling Fermi sheets at 0 K, with their orbits in a magnetic field, in our DFT code (22 atoms): 968 s on 16 vCPUs (Intel Xeon)."]}